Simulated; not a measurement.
{"formula": "CaRh2Si2", "space_group": "I4/mmm", "property": "electron–phonon coupling and superconductivity", "method": {"name": "An attempt at harmonic phonons and their coupling to the electrons by linear response in r²SCAN, without spin–orbit coupling, and then at the isotropic Eliashberg equations, with an assumed μ* of 0.13, the conventional value (arXiv:cond-mat/9604124), which we take at the phonons' root mean square energy", "program": "dft"}, "notes": ["The DFT code relaxed the crystal again in r²SCAN, where its volume is the same. Linear response gave its harmonic phonons and their coupling to the electrons, on a mesh that stands for a supercell 12 Å wide. The electrons' smearing of 0.4 eV, with which the phonons were calculated, can hide a weak charge-density wave. For the sums over the Fermi surface, the phonons and their coupling were interpolated onto a much denser mesh."], "caution": "Some of these results are doubtful; see the notes after them.", "values": {"electron_phonon_coupling_lambda": null, "superconducting_temperature_K": null}, "structure": {"cell": {"a": 4.072, "c": 10.013}, "sites": [["Ca", "2a", 0, 0, 0], ["Rh", "4d", 0, 0.5, 0.25], ["Si", "4e", 0, 0, 0.3726]], "relaxed_in": "r²SCAN", "starting_structure": "a calculated one from the Materials Project"}, "ground_state": {"method": "r²SCAN", "program": "dft", "energy_above_hull_meV_per_atom": 0, "magnetic_order": "none"}, "notes_on_the_results": {"notes": ["No value is given. Its Fermi surface has features that are too fine for the mesh. There were 2 runs, in which the phonons' mesh, the k-points and the Fermi surface's mesh stood for supercells of the following widths. At 12, 35 and 115 Å, the Fermi surface wasn't well resolved, and λ was 0.21. At 12, 35 and 161 Å, the Fermi surface wasn't well resolved, and λ was 0.20. No larger mesh was tried, by our limits on a calculation's memory and time.", "The run's numbers follow all the same. They may be far off.", "Coupling: λ = 0.20, with 0.28 states per eV per atom at r²SCAN's Fermi level. The phonons that couple have a logarithmic mean of 25.6 meV and a root mean square of 31.2 meV, so λ⟨ω²⟩ = 198 meV². That product goes inversely as the mass of the atoms that move, so it weighs light atoms most, and compares the strength of scattering only between crystals of like masses. The highest phonon is 56.5 meV.", "Phonons under 23.7 meV give half of λ. By wavevector, the 39% of the zone that couples most strongly gives half. The three lowest of the 15 branches give 30%. By the atoms that move, Ca gives 0.03, Rh gives 0.09 and Si gives 0.08.", "Transition: the isotropic Eliashberg equations give none down to 0.1 K with an assumed repulsion of μ* = 0.13, or even 0.10.", "The coupling makes the electrons 1 + λ = 1.20 times as heavy, and with that their heat capacity over the temperature is γ = 3.95 mJ/(mol K²) per formula unit. The bands alone give a plasma energy of E = 4.6 eV and a Fermi speed of v = 0.69 × 10⁶ m/s, in the mean over directions. With no isotropic transition, no gap, penetration depth or coherence length is given.", "With an eighth of the points on the mesh for the Fermi surface, λ comes out 23% higher. That is usually mostly the coarser mesh's own error, and no error bar. The density of states on the mesh for the Fermi surface is 15% above the converged one, so λ is probably about as much too high. The figure that is given for the states at the Fermi level is the converged one, and not the mesh's. These numbers are from the run at 12, 35 and 161 Å. At q = (0.5, 0, 0.5) in the reciprocal axes of the cell that is given, where a distortion would double the primitive cell, the phonons are merely interpolated, so an instability there could be missed."], "on_the_method": {"known_error": "In our tests on 39 superconductors it gave 0.3 to 5.5 times the measured transition temperature, and typically 1.3 times, on 20 its λ was typically 1.5 times the value inferred from experiment, and a few metals that hardly superconduct, or don't, got transitions of up to 12 K. Those runs had passed the checks that this one failed."}}, "run_times": {"this_property": ["r²SCAN single point, 2 runs (5 atoms): 6 s (128 k-points) and 10 s (1,125 k-points) on 4 vCPUs (AMD EPYC).", "r²SCAN relaxation (5 atoms, 512 k-points, 5 steps): 12 s on 4 vCPUs (AMD EPYC).", "r²SCAN DFPT electron–phonon coupling with its ground state, Boltzmann resistivity and Eliashberg equations (5 atoms, 432 k-points, 16-point q-mesh, 16,000-point fine k- and q-mesh): 34 min on 16 vCPUs (AMD EPYC).", "r²SCAN DFPT electron–phonon coupling with its ground state, Boltzmann resistivity and Eliashberg equations (5 atoms, 432 k-points, 16-point q-mesh, 43,904-point fine k- and q-mesh): 26 min on 60 vCPUs (Intel Xeon).", "Together these used 35 vCPU-hours."]}}